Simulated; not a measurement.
{"formula": "La4NiSe3", "space_group": "P2/c", "property": "Bader charges", "method": {"name": "r²SCAN+rVV10, with Bader's analysis of the density", "program": "our DFT code", "known_error": "In our tests on over 100 crystals, our DFT code's and VASP's mean charges of an element differed by 0.01 e in the median, and by about 0.3 e at most, in perchlorates, where our DFT code's match a calculation with all the electrons."}, "notes": ["Sites are numbered by element in the order of the structure's list, and are given only where an element's atoms differ by 0.05 e or more.", "A Bader charge is not an oxidation state: in a salt it's usually smaller, and in an alloy it also counts how the atoms share the space.", "Our own script averages the atoms' charges, and gives any maximum of the density on a bond between two like atoms of a non-metal or metalloid to those atoms.", "Electrons between the atoms, as in an electride, count as an atom's unless the density has a maximum there."], "values": {"mean_charges_e": {"La": 1.49, "Ni": -1.7, "Se": -1.42}, "charges_of_unlike_sites_e": {"La1": 1.42, "La2": 1.57}, "mean_basin_volumes_Å3": {"La": 23.7, "Ni": 28.9, "Se": 32.9}}, "structure": {"cell": {"a": 7.469, "b": 8.646, "c": 7.258, "beta": 108.28}, "sites": [["La", "4g", 0.2255, 0.1186, 0.0173], ["La", "4g", 0.2455, 0.3661, 0.4951], ["Ni", "2e", 0, 0.1266, 0.25], ["Se", "2e", 0, 0.6223, 0.25], ["Se", "2f", 0.5, 0.38, 0.25], ["Se", "2f", 0.5, 0.8738, 0.25]], "relaxed_in": "r²SCAN+rVV10", "starting_structure": "a calculated one from the Alexandria database"}, "ground_state": {"method": "r²SCAN+rVV10", "program": "our DFT code", "energy_above_hull_meV_per_atom": 43, "magnetic_order": "none"}, "run_times": {"this_property": ["Our DFT code, r²SCAN+rVV10 single point with Bader charges (16 atoms, 192 k-points): 52 s on 16 vCPUs (Intel Xeon)."]}}